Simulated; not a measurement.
{"formula": "ScMg8", "space_group": "I4/mmm", "property": "optical response and colour of a metal", "method": {"name": "r²SCAN", "program": "dft", "known_error": "In our tests on 21 metals, its reflectance near 633 nm missed the measured one by 4 percentage points in the median, but by 19 to 28 in copper, TiN and AuAl₂, and in an earlier test by 38 in VN."}, "notes": ["The spectrum is that of independent particles, without local fields or spin–orbit coupling. The free electrons' damping isn't calculated, but taken as 0.1 eV. The transitions between bands are smeared by 0.1 eV, and their lifetimes, which would smooth peaks and dips, are left out.", "A reflectance is a flat surface's at normal incidence, and the colour is that of its mirror reflection in daylight. They and ε are means over polarisations. The film is free-standing and has that mean ε, and the sunlight is AM1.5G. The sphere is far smaller than the wavelength, and a value for a range is a mean over photon energy.", "The lowest plasmon is taken as the first energy at which ε₁ rises through zero with an ε₂ under 2, or under 5 if that zero is sharp. The strongest peak of energy loss can lie far higher. Over 8 eV ε₁ often grazes zero, so the plasmon can be many eV wide, and another zero could have counted. Its energy hasn't been tested against measurement."], "caution": "The crystal's structure or ground state is in some doubt; see the notes after the results.", "structure": {"cell": {"a": 9.393, "c": 4.642}, "sites": [["Sc", "2a", 0, 0, 0], ["Mg", "8h", 0.3323, 0.3323, 0], ["Mg", "8i", 0.3347, 0, 0]], "relaxed_in": "r²SCAN", "starting_structure": "a calculated one from the Alexandria database"}, "values": {"unscreened_plasma_energy_of_free_electrons_eV": 4.87, "least_unscreened_plasma_energy_over_polarisations_eV": 4.64, "polarisation_of_plasmon_and_onset": "along c", "lowest_plasmon_eV": 11.12, "interband_onset_eV": null, "reflectance_percent": {"450 nm": 79, "550 nm": 79, "633 nm": 79, "650 nm": 79}, "permittivity_at_633_nm": {"ε1": -23, "ε2": 20}, "interband_ε2": {"0.5 eV": 122, "0.75 eV": 114, "1 eV": 55, "1.25 eV": 36, "1.5 eV": 31, "2 eV": 18, "3 eV": 6.6, "5 eV": 1.1}, "plasmonic_quality_−ε1/ε2_at_633_nm": 1.2, "colour_CIELAB": {"L*": 91, "a*": 0, "b*": 0, "C*": 0}, "sunlight_absorbed_by_an_opaque_piece_percent": 21, "daylight_through_a_10_nm_film_percent": 20, "width_of_hyperbolic_range_eV": 0.0, "absorption_of_a_small_sphere_in_water_um2_per_um3": {"400 to 700 nm": 9.8, "700 to 1350 nm": 2.7}, "mean_interband_ε2_from_800_to_2500_nm": 68}, "ground_state": {"method": "r²SCAN", "program": "dft", "energy_above_hull_meV_per_atom": 10, "magnetic_order": "none"}, "notes_on_the_results": {"notes": ["The free electrons' plasma energy is 4.87 eV (4.6 across c and 5.3 along c). The plasmon is given for light polarised along c, where the crystal conducts best. With the transitions between bands, the lowest plasmon lies at 11.12 eV, where that polarisation's ε₁ rises through zero and ε₂, with the free electrons' part, is 0.09.", "For light polarised along c, the ε₂ of the transitions between bands is already over 1 at 0.3 eV, the lowest energy that is looked at, so no onset is given. A clear window, in which it stays under 1 just above the plasmon, is looked for only where the plasmon lies under 5 eV.", "At 633 nm, depending on the polarisation, it reflects 80% across c and 76% along c, a contrast of 4 points.", "The absorption of a small sphere of it in water has no strong, clear peak between 0.5 and 5 eV, but rises to 368 μm² per μm³ by 5 eV. The sphere's plasmon needs ε₁ near −3.5 and a small ε₂.", "The remaining notes are on the crystal's structure and ground state.", "The crystal's relaxation moved far from the starting structure."]}, "run_times": {"this_property": ["r²SCAN single point with independent-particle optics (9 atoms, 320 k-points, 80-point k-mesh for the optics, 111 bands, k·p interpolation between the k-points): 65 s on 4 vCPUs (AMD EPYC)."]}}